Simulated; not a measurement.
{"formula": "Mg8Ir2Sn", "space_group": "Immm", "property": "plasma frequency and Fermi velocity", "method": {"name": "r²SCAN", "program": "The DFT code and BoltzTraP2 26.3.1", "known_error": "In our tests on 28 metals, its plasma frequencies missed the measured ones by 13% in the median and were mostly too high, most of all in the magnets Fe and FeSn, at 1.7 and 2.6 times the measured."}, "notes": ["BoltzTraP2 interpolated the bands from 1173 irreducible k-points. The sums over the Fermi surface are at 300 K, without spin–orbit coupling. The plasma frequency is Drude's, unscreened. All electrons are taken to have one mean free path λ, which isn't calculated. Correlations that make electrons heavier are left out."], "structure": {"cell": {"a": 4.422, "b": 6.945, "c": 13.638}, "sites": [["Mg", "4g", 0, 0.3065, 0], ["Mg", "4i", 0, 0, 0.1651], ["Mg", "8l", 0, 0.2175, 0.3366], ["Ir", "4j", 0.5, 0, 0.3169], ["Sn", "2b", 0, 0.5, 0.5]], "relaxed_in": "r²SCAN", "starting_structure": "a calculated one from the Alexandria database"}, "values": {"plasma_frequency_eV": 3.81, "rms_fermi_velocity_1e5_m_per_s": 5.86, "resistivity_times_mean_free_path_1e-16_ohm_m2": 21.1, "lowest_plasma_frequency_eV": 3.02, "highest_plasma_frequency_eV": 4.27, "resistivity_times_mean_free_path_along_best_axis_1e-16_ohm_m2": 16.2, "resistivity_times_mean_free_path_along_worst_axis_1e-16_ohm_m2": 35.1}, "ground_state": {"method": "r²SCAN", "program": "dft", "energy_above_hull_meV_per_atom": 48, "magnetic_order": "none"}, "notes_on_the_results": {"notes": ["The plasma frequency is 4.27 eV along a, 4.02 along b and 3.02 along c, with a root mean square of 3.81. On their own k-mesh, these sums have 0.31 states per eV and atom at the Fermi level.", "The resistivity times λ is 16.2 × 10⁻¹⁶ Ω m² along a, 19.1 along b and 35.1 along c, with a harmonic mean of 21.1."]}, "run_times": {"this_property": ["r²SCAN single point with band energies, 7 runs (11 atoms, 192 k-points): from 7 s (bands at 171 k-points) to 26 s (bands at 1,173 k-points) on 16 vCPUs, summing to 93 s.", "BoltzTraP2, band interpolation and Boltzmann transport, 4 runs (11 atoms, 5 bands): from 5 s (77 irreducible k-points) to 9 s (1,173 irreducible k-points) on 4 vCPUs (Intel Xeon), summing to 27 s.", "Together these used 27 vCPU-minutes."]}}